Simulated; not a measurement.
{"formula": "LaAg2", "space_group": "P6/mmm", "property": "optical response and colour of a metal", "method": {"name": "r²SCAN", "program": "dft", "known_error": "In our tests on 21 metals, its reflectance near 633 nm missed the measured one by 4 percentage points in the median, but by 19 to 28 in copper, TiN and AuAl₂, and in an earlier test by 38 in VN."}, "notes": ["The spectrum is that of independent particles, without local fields or spin–orbit coupling. The free electrons' damping isn't calculated, but taken as 0.1 eV. The transitions between bands are smeared by 0.1 eV, and their lifetimes, which would smooth peaks and dips, are left out.", "A reflectance is a flat surface's at normal incidence, and the colour is that of its mirror reflection in daylight. They and ε are means over polarisations. The film is free-standing and has that mean ε, and the sunlight is AM1.5G. The sphere is far smaller than the wavelength, and a value for a range is a mean over photon energy.", "r²SCAN puts the filled d bands of Ag too high, so any transitions from them begin too low, in a true metal by some tenths of an eV. r²SCAN misplaces the f levels of La, so the transitions from or to them are unreliable.", "The lowest plasmon is taken as the first energy at which ε₁ rises through zero with an ε₂ under 2, or under 5 if that zero is sharp. The strongest peak of energy loss can lie far higher."], "caution": "The crystal's structure or ground state is in some doubt; see the notes after the results.", "values": {"unscreened_plasma_energy_of_free_electrons_eV": 4.72, "least_unscreened_plasma_energy_over_polarisations_eV": 3.97, "polarisation_of_plasmon_and_onset": "across c", "lowest_plasmon_eV": 4.13, "interband_onset_eV": null, "width_of_clear_window_above_plasmon_eV": 0.0, "reflectance_percent": {"450 nm": 49, "550 nm": 60, "633 nm": 65, "650 nm": 68}, "permittivity_at_633_nm": {"ε1": -7.9, "ε2": 8.4}, "interband_ε2": {"0.5 eV": 42, "0.75 eV": 43, "1 eV": 47, "1.25 eV": 43, "1.5 eV": 17, "2 eV": 8.4, "3 eV": 5.5, "5 eV": 6.5}, "plasmonic_quality_−ε1/ε2_at_633_nm": 0.94, "colour_CIELAB": {"L*": 82, "a*": -3, "b*": 9, "C*": 10}, "sunlight_absorbed_by_an_opaque_piece_percent": 33, "daylight_through_a_10_nm_film_percent": 41, "width_of_hyperbolic_range_eV": 0.0, "absorption_of_a_small_sphere_in_water_um2_per_um3": {"400 to 700 nm": 36, "700 to 1350 nm": 3.5}, "mean_interband_ε2_from_800_to_2500_nm": 40}, "structure": {"cell": {"a": 4.793, "c": 3.734}, "sites": [["La", "1a", 0, 0, 0], ["Ag", "2d", "1/3", "2/3", 0.5]], "relaxed_in": "r²SCAN", "starting_structure": "a calculated one from the Alexandria database"}, "ground_state": {"method": "r²SCAN", "program": "dft", "energy_above_hull_meV_per_atom": 7, "magnetic_order": "none"}, "notes_on_the_results": {"notes": ["The free electrons' plasma energy is 4.72 eV (5.0 across c and 4.0 along c). The plasmon is given for light polarised across c, where the crystal conducts best. That polarisation's ε₁ first rises through zero at 3.36 eV, but with an ε₂ of 4.6 that is too damped to count as a plasmon. With such a loss a zero counts only if its width is under a fifth of its energy, and this one's width is more than that energy. The lowest zero that is sharp, or has little loss, is the plasmon at 4.13 eV. By axis, the lowest plasmons are: 4.13 eV (a zero at 3.36 eV is too damped) across c and 4.33 eV (a zero at 0.67 eV is too damped) along c.", "Up to 8 eV, the mean ε₂ of the transitions between bands has local peaks of 47 at 1.0 eV and 6.7 at 5.7 eV. For light polarised across c, the ε₂ of the transitions between bands is already over 1 at 0.3 eV, the lowest energy that is looked at, so no onset is given. It is over 1 at the plasmon, so no clear window, in which it would stay under 1, opens there.", "At 633 nm, by axis, ε is −9.3 + 7.6i across c and −5.0 + 10i along c. Depending on the polarisation, it reflects 70% across c and 55% along c, a contrast of 15 points.", "Between 0.5 and 5 eV, a small sphere of it in water absorbs with its most prominent peak at 4.04 eV, where its cross-section for each volume is 76 μm² per μm³ and ε is −1.9 + 4.5i for the polarisation that absorbs most. The sphere's plasmon needs ε₁ near −3.5 and a small ε₂.", "From 4.93 eV to 5.79 eV, ε₁ is negative for one polarisation and positive for another, and that is the widest of several such stretches. But to count as hyperbolic it has to be larger in size than ε₂ in both, and no such range is 0.05 eV wide. Within that stretch it comes nearest at 5.08 eV, where ε is 2.0 + 6.0i across c and −2.3 + 6.7i along c.", "The remaining notes are on the crystal's structure and ground state.", "The crystal lies 7 meV per atom above another structure of this formula, one from the Materials Project in space group Imma."]}, "run_times": {"this_property": ["r²SCAN single point with independent-particle optics (3 atoms, 972 k-points, 60 bands, k·p interpolation between the k-points): 35 s on 4 vCPUs (AMD EPYC)."]}}